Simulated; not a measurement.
{"formula": "PtBeSi", "space_group": "Pnma", "property": "relaxed structure and formation energy", "method": {"name": "r²SCAN", "program": "dft", "known_error": "On alloys and other crystals with few anions or none in our tests, it missed measured formation enthalpies by 0.05 eV per atom and volumes by 1.5% on average. Its competing phases and elements may have used any of our builds. Put on one zero, their energies agreed within 0.13 meV per atom in nine of ten, but about one magnetic run in fifty ended in another state."}, "notes": ["A learned potential took the relaxation's first steps, and DFT finished it. No distortion of lower symmetry was looked for, except any that an order of spins or orbitals brings, so the crystal may be unstable against one.", "The values with spin–orbit coupling rest on a further run, with no atom moved. All the others leave it out.", "The hull is built from a list of measured and predicted phases of these elements, in the same method. Most of those were relaxed by a learned potential and then loosely by DFT, which in a few left the potential's cell as it was.", "In our tests the cohesive energies of 22 transition metals missed by 0.4 eV per atom on average, and a compound carries its elements' errors in proportion.", "The states at the Fermi level are averaged over about 0.1 eV.", "The formation energy is relative to fcc Pt, hcp Be and diamond Si.", "Our list of phases has no other structure of this formula, so none was compared."], "values": {"formation_energy_eV_per_atom": -0.55, "energy_above_hull_meV_per_atom": 21, "cohesive_energy_eV_per_atom": 5.27, "band_gap_eV": 0.0, "states_at_fermi_level_per_eV_per_atom": 0.16, "unenhanced_sommerfeld_coefficient_mJ_per_K2_per_mol_of_atoms": 0.39, "density_g_per_cm3": 9.73, "volume_Å3_per_atom": 13.21, "magnetic_order": "none", "formation_energy_with_spin_orbit_eV_per_atom": -0.548, "band_gap_with_spin_orbit_eV": 0.0, "states_at_fermi_level_with_spin_orbit_per_eV_per_atom": 0.16, "dimensions_of_bonding": 3, "is_polar": false, "nearest_neighbours_Å": {"Pt–Be": 2.28, "Be–Si": 2.41}, "neighbours": {"Pt": "4 Be (1 at 2.28, 1 at 2.30 and 2 at 2.40 Å), 4 Si (2 at 2.45, 1 at 2.49 and 1 at 2.54 Å) and 2 Pt at 3.00 Å", "Be": "4 Pt (1 at 2.28, 1 at 2.30 and 2 at 2.40 Å) and 4 Si (1 at 2.41, 2 at 2.48 and 1 at 2.69 Å)", "Si": "4 Be (1 at 2.41, 2 at 2.48 and 1 at 2.69 Å), 4 Pt (2 at 2.45, 1 at 2.49 and 1 at 2.54 Å) and 2 Si at 2.87 Å"}, "shortest_distances_of_other_pairs_Å": {"Be–Be": 3.35}, "lowest_mixture_of_other_formulas": [{"formula": "Pt3BeSi5", "space_group": "C2/c", "share_of_atoms": 0.396, "formation_energy_eV_per_atom": -0.514, "structure_is_by_analogy": true}, {"formula": "PtBe5", "space_group": "F-43m", "share_of_atoms": 0.302, "formation_energy_eV_per_atom": -0.484, "structure_is_from": "the Materials Project"}, {"formula": "Pt4BeSi3", "space_group": "Pm", "share_of_atoms": 0.302, "formation_energy_eV_per_atom": -0.733, "structure_is_by_analogy": true}], "energy_above_that_mixture_meV_per_atom": 21}, "structure": {"cell": {"a": 8.155, "b": 3.873, "c": 5.019}, "sites": [["Pt", "4c", 0.0874, 0.25, 0.1784], ["Be", "4c", 0.3173, 0.25, 0.4421], ["Si", "4c", 0.3713, 0.25, 0.9703]], "relaxed_in": "r²SCAN", "before_relaxation": {"source": "a calculated one from the Alexandria database", "space_group": "Pnma", "cell": {"a": 8.22, "b": 3.898, "c": 5.033}, "sites": [["Pt", "4c", 0.0869, 0.25, 0.1776], ["Be", "4c", 0.3167, 0.25, 0.443], ["Si", "4c", 0.3701, 0.25, 0.9704]]}}, "notes_on_the_results": {"notes": ["The relaxed crystal is itself among the listed phases, one from Alexandria.", "No lower state came from starting with parallel spins.", "Its electrons could fill whole bands, but these overlap the next by at least 0.77 eV."]}, "run_times": {"relaxation_and_ground_state": ["The learned potential PET-MAD, first guess at the structure, which DFT may not use (12 atoms): 15 s on 4 vCPUs (Intel Xeon).", "r²SCAN single point, 5 runs (12 atoms): from 14 s (210 k-points, light settings) to 28 s (560 k-points) on 4 vCPUs (Intel Xeon), summing to 1.8 min.", "r²SCAN relaxation, 2 runs (12 atoms): 14 s (252 k-points, 7 steps) and 14 s (560 k-points, 5 steps) on 16 vCPUs (Intel Xeon).", "r²SCAN single point with band energies (12 atoms, 288 k-points, bands at 250 k-points): 10 s on 16 vCPUs (Intel Xeon).", "r²SCAN single point with density of states (12 atoms, 120 k-points, 960-point k-mesh for the density of states): 5 s on 16 vCPUs (AMD EPYC).", "r²SCAN+SOC single point with density of states (12 atoms, 120 k-points, 960-point k-mesh for the density of states): 33 s on 16 vCPUs (Intel Xeon).", "Together these used 28 vCPU-minutes."]}}